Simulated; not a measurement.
{"formula": "AgScHfS4", "space_group": "Imma", "property": "band gap", "method": {"name": "HSE06, without phonons or spin–orbit coupling, but for the values that name the coupling", "program": "dft", "known_error": "In our tests on nine compounds of Cu with an early transition metal, HSE06 was usually too wide, by 0.3 eV on average, and in two such oxides of Ag it was within 0.25."}, "notes": ["The change that spin–orbit coupling makes to the gap is from HSE06 made self-consistent with it."], "structure": {"cell": {"a": 7.532, "b": 7.59, "c": 10.718}, "sites": [["Ag", "4e", 0, 0.25, 0.6216], ["Sc", "4a", 0, 0, 0], ["Hf", "4c", 0.25, 0.25, 0.25], ["S", "8h", 0, 0.021, 0.2432], ["S", "8i", 0.2313, 0.25, 0.0139]], "relaxed_in": "r²SCAN", "starting_structure": "a calculated one from the Alexandria database"}, "values": {"band_gap_eV": 1.56, "gap_type": "direct", "valence_top_at": "Γ", "conduction_bottom_at": "Γ", "least_direct_gap_eV": 1.56, "band_gap_with_spin_orbit_eV": 1.55, "least_direct_gap_with_spin_orbit_eV": 1.55}, "ground_state": {"method": "r²SCAN", "program": "dft", "energy_above_hull_meV_per_atom": 0, "band_gap_eV": 0.97, "band_gap_with_spin_orbit_eV": 0.97, "magnetic_order": "none"}, "run_times": {"this_property": ["HSE06 single point with band energies (14 atoms, 48 k-points, bands at 1 k-point): 36 s on 16 vCPUs (AMD EPYC).", "HSE06 single point (14 atoms, 16 k-points): 10 s on 16 vCPUs (AMD EPYC).", "HSE06+SOC single point (14 atoms, 16 k-points): 65 s on 16 vCPUs (AMD EPYC).", "Together these used 30 vCPU-minutes."]}}